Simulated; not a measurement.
{"defect": "a vacancy of C", "place": "5.6 Å into the 4H-SiC from interface 2, 4H-SiC(1-100) under SiO₂", "stack": "SiO₂ on 4H-SiC(1-100)", "series": ["the C vacancy in a stack of SiO₂ on 4H-SiC(1-100), by its depth at interface 2, 4H-SiC(1-100) under SiO₂"], "model": "The clean cell has 265 atoms and is 12.3 × 10.1 Å in the plane. It repeats 13 Å of 4H-SiC and 12 Å of amorphous SiO₂, with no vacuum. In the plane the 4H-SiC has r²SCAN's lattice constant (a = 3.078 Å). The film is one small, fully bonded network of about 2.2 g/cm³, which stands in for the glass. Interface 1 has seven Si–O, four C–Si and three C–O bonds to the film. Interface 2 has seven Si–O, five C–Si and two C–O bonds to the film. The cell is one of 48 networks that were annealed by switching bonds under a model of springs, with four H atoms on chosen sorts of site. The learned potential PET-MAD relaxed the lowest, and r²SCAN chose among eight for a low energy, a clean gap, a small field in the channel and a usual density. The cell was aged until 47 anneals and pushes with PET-MAD proposed nothing that r²SCAN put 0.01 eV lower. r²SCAN then relaxed its atoms and its period. A real interface has many local structures, and this is only one.", "method": "Plane-wave PAW DFT in our DFT code, with waves that fade out about a cutoff of 510 eV and end at 561, the one k-point (¼, ¼, ¼) and 0.01 eV of Gaussian smearing. The meta-GGA r²SCAN and the screened hybrid HSE06 each relaxed all the atoms, at a fixed lattice. The learned potential PET-MAD, which knows no charge, relaxed 78 starts near this site and proposed 30 forms. Rough neutral single points, and then the relaxed states' orbitals, suggested which charges could be stable with the Fermi level between about -0.2 and 3.4 eV on HSE06's scale below. No charge past ±4 was tried, nor past ±2 in a cell that differs from the clean one only by an O atom or an added H. r²SCAN relaxed the likeliest forms, and some that were built by rule, with the charge +4, +3, +2, +1, 0, −1, −2, −3 or −4. In each charge that it held, it also relaxed any new form among the lowest two that another learned potential found from those forms and 32 or more distortions. That search had two rounds, whose starts and forms are counted together, repeats included. The second had more and other distortions, and handed up to twice as many forms to r²SCAN. HSE06 relaxed the lowest of them and further starts, with the charge +2, +1, 0, −1, −2 or −3. Each charge's lowest state was then solved again, in every functional, with a free spin and a search for lower electronic states. A charge counts only if it stays at the defect. Its periodic images are removed by this study's own solution of Komsa and Pasquarello's model, with a Gaussian charge and a fitted dipole between layers of calculated permittivity, lined up at the far atoms. As a check, HSE06 relaxed each state again in a cell of twice the area, without that search. A layer's band edges are calculated apart, in the same functional on a k-mesh, and lined up by the potential at its inner atoms. They are the bulk material's, and lack a thin layer's confinement, though a monolayer's are those of the lone sheet. A crystal's have r²SCAN's shift from spin–orbit coupling, which nothing else has, and a glass's lie in the tails of its bands. No energy has vibrations or temperature.", "known_errors": "Against 10 measured levels of dangling bonds at Si and SiC under SiO₂, HSE06 was 0.58 eV off on average (28% of the gap). That failed our check, as it did no better between like cases than predicting no change. On Si its +1/0 levels were on average 0.31 eV too low (28%), and its 0/−1 levels 0.13 eV too high (12%). On SiC those of a C adatom over a second-layer C, which may not be the measured centre, were 2.01 eV too high (62%). On the hollow site, which was tried afterwards, its +1/0 level was 0.43 eV too low (13%), and its 0/−1 level 0.92 eV too high (28%). Against 46 measured levels of main-group defects in bulk crystals, placed in the middle of such stacks' channels, HSE06 gave a value for 43, and was 0.13 eV off on average (7% of the gap). That missed our marks, but beat predicting no change between like cases. Against 24 measured levels of transition metals placed likewise, HSE06 was 0.18 eV off on average (13% of the gap). That passed our check. Against 9 measured levels in insulators, which are less surely assigned, HSE06 gave a value for 7, and was 0.54 eV off on average (8% of the insulator's calculated gap), mostly too low. That missed our marks, but beat predicting no change between like cases. Against 36 measured valence offsets at insulators, HSE06 was 0.73 eV off on average (36% of their size), mostly too low. That missed our marks, but beat predicting no change between like cases. HSE06's isotropic hyperfine couplings were a median of 22% from 9 measured ones. That missed our marks, but beat predicting no change between like cases. A 4×4 k-mesh moved r²SCAN's formation energies of seven defects by up to 0.03 eV (about 1%) in a stack on Si that is 12 Å wide, and a Si vacancy's by 0.18 eV (about 5%) in one of 11 Å. The search for forms had one round unless the method says two, and it can miss a lower one, above all in a glass. After one round, a harder search put some charge over 0.1 eV lower in r²SCAN in 18 of 70 random defects, by 0.55 eV on average (19% of those formation energies) and up to 1.3. After two, a third round did so in 8 of 50 others, by 0.47 eV on average (23% of those formation energies) and up to 1.0. A state with fewer than two unpaired electrons had our DFT code's light search for lower electronic states, and its standard one lowered none of 180 such states. In 139 defects, VASP's r²SCAN levels on the same structures differed by 0.02 eV on average (0.8% of the first layer's HSE06 gap).", "conventions": "Edges, levels and orbitals count from each functional's own valence edge of 4H-SiC, where that layer comes nearest to the defect. A formation energy has the Fermi level there, and exchanges atoms with graphite. A solid element has its r²SCAN structure, a dense k-mesh, and no spin unless it's Cr, Mn, Fe, Co or Ni. Atoms keep their numbers in the clean stack. The near atoms' places count from the defect's centre, with z across the layers. Each is at its periodic image nearest that, so a bond may cross the cell's edge. An IAO charge is an atom's charge in our DFT code's intrinsic atomic orbitals. A distortion includes any shift of whole layers against each other, which so small a cell can exaggerate.", "the_site_in_the_clean_stack_in_HSE06": {"atoms": [{"atom": "C71", "bonds_angstrom": ["Si 1.877", "Si 1.879", "Si 1.889", "Si 1.892"], "bond_angles_degrees": [109.0, 109.4, 109.4, 109.4, 109.6, 109.9], "iao_charge": -1.07}], "distances_between_its_neighbours_angstrom": [3.07, 3.07, 3.07, 3.08, 3.09, 3.09]}, "band_edges_eV": {"HSE06": {"4H-SiC": {"valence": 0.0, "conduction": 3.13}, "amorphous SiO₂": {"valence": -2.49, "conduction": 4.98}}, "HISS": {"4H-SiC": {"valence": 0.0, "conduction": 3.67}, "amorphous SiO₂": {"valence": -2.8, "conduction": 5.74}}, "TASK": {"4H-SiC": {"valence": 0.0, "conduction": 2.96}, "amorphous SiO₂": {"valence": -2.29, "conduction": 6.21}}, "r²SCAN": {"4H-SiC": {"valence": 0.0, "conduction": 2.6}, "amorphous SiO₂": {"valence": -2.07, "conduction": 4.3}}, "G₀W₀ from HSE06, in the bulk crystal, on HSE06's scale, with no like correction to the defect's levels": {"known_error": "G₀W₀'s edges aren't shown to be better than the hybrids'. It has no vertex terms or vibrations, its gap of Si is 1.41 eV, or 26% over the 1.12 measured at room temperature, and a start from r²SCAN made seven crystals' gaps 6 to 15% narrower.", "4H-SiC": {"valence": -0.68, "conduction": 3.01}}}, "lowest held charges as the Fermi level rises through the gap of 4H-SiC": {"HSE06": ["+2", "+1", "0", "−1", "−2"], "HISS": ["+2", "+1", "0", "−1", "−2"], "TASK": ["+2", "+1", "0", "−2"], "r²SCAN": ["+2", "+1", "0", "−1", "−2"]}, "charge_transition_levels": [{"charges": "+2/+1", "eV": {"HSE06": 1.55, "HISS": 1.9, "TASK": 1.33, "r²SCAN": 1.13}, "against 4H-SiC": {"in the gap": ["HSE06", "HISS", "TASK", "r²SCAN"]}, "in_HSE06": {"both_charges_can_be_the_lowest": true, "mass_weighted_distortion_angstrom_root_u": 1.9, "from the edges of 4H-SiC, eV": {"over_valence": 1.55, "under_conduction": 1.59}, "from the edges of amorphous SiO₂, eV": {"over_valence": 4.04, "under_conduction": 3.43}, "at the fixed atoms of charge +2": {"vertical_level_eV": 1.97, "relaxation_energy_eV": 0.42}, "at the fixed atoms of charge +1": {"vertical_level_eV": 0.95, "relaxation_energy_eV": 0.59}, "eV in a cell of twice the area": 1.54}}, {"charges": "+1/0", "eV": {"HSE06": 1.68, "HISS": 2.07, "TASK": 1.43, "r²SCAN": 1.4}, "against 4H-SiC": {"in the gap": ["HSE06", "HISS", "TASK", "r²SCAN"]}, "in_HSE06": {"both_charges_can_be_the_lowest": true, "mass_weighted_distortion_angstrom_root_u": 2.4, "from the edges of 4H-SiC, eV": {"over_valence": 1.68, "under_conduction": 1.45}, "from the edges of amorphous SiO₂, eV": {"over_valence": 4.17, "under_conduction": 3.3}, "at the fixed atoms of charge +1": {"vertical_level_eV": 2.35, "relaxation_energy_eV": 0.67}, "at the fixed atoms of charge 0": {"vertical_level_eV": 0.94, "relaxation_energy_eV": 0.74}, "eV in a cell of twice the area": 1.66}}, {"charges": "0/−1", "eV": {"HSE06": 2.65, "HISS": 3.01, "TASK": 2.45, "r²SCAN": 2.21}, "against 4H-SiC": {"in the gap": ["HSE06", "HISS", "TASK", "r²SCAN"]}, "in_HSE06": {"both_charges_can_be_the_lowest": true, "mass_weighted_distortion_angstrom_root_u": 5.6, "note": "The two charges differ in their bonds, so the distortion and any relaxation energy include that rebonding, which may have a barrier.", "from the edges of 4H-SiC, eV": {"over_valence": 2.65, "under_conduction": 0.49}, "from the edges of amorphous SiO₂, eV": {"over_valence": 5.14, "under_conduction": 2.34}, "at the fixed atoms of charge 0": {"vertical_level_eV": 3.32, "relaxation_energy_eV": 0.67}, "at the fixed atoms of charge −1": {"vertical_level_eV": 2.08, "relaxation_energy_eV": 0.57}, "eV in a cell of twice the area": 2.66}}, {"charges": "−1/−2", "eV": {"HSE06": 2.77, "HISS": 3.21, "TASK": 2.31, "r²SCAN": 2.36}, "against 4H-SiC": {"in the gap": ["HSE06", "HISS", "TASK", "r²SCAN"]}, "in_HSE06": {"both_charges_can_be_the_lowest": true, "mass_weighted_distortion_angstrom_root_u": 3.1, "note": "The two charges differ in their bonds, so the distortion and any relaxation energy include that rebonding, which may have a barrier.", "from the edges of 4H-SiC, eV": {"over_valence": 2.77, "under_conduction": 0.37}, "from the edges of amorphous SiO₂, eV": {"over_valence": 5.26, "under_conduction": 2.22}, "at the fixed atoms of charge −1": {"vertical_level_eV": 3.45, "relaxation_energy_eV": 0.69}, "at the fixed atoms of charge −2": {"vertical_level_eV": 2.16, "relaxation_energy_eV": 0.61}, "eV in a cell of twice the area": 2.77}}], "U = E(q+1) + E(q−1) − 2E(q), in eV, by q": {"+1": {"HSE06": 0.13, "HISS": 0.18, "TASK": 0.1, "r²SCAN": 0.26}, "0": {"HSE06": 0.96, "HISS": 0.93, "TASK": 1.02, "r²SCAN": 0.81}, "−1": {"HSE06": 0.12, "HISS": 0.2, "TASK": -0.13, "r²SCAN": 0.15}}, "charge_states": [{"charge": "+2", "formation_energy_eV": {"HSE06": 1.65, "HISS": 1.43, "r²SCAN": 2.4}, "in_HSE06": {"net_spin_moment_mu_B": 0, "atoms": [{"atom": "Si85", "bonds_angstrom": {"C102": 1.84, "C68": 1.85, "C87": 1.852}, "bond_angles_degrees": [112.6, 112.7, 113.7], "iao_charge": 0.9, "iao_charge_in_the_clean_stack": 1.07}, {"atom": "Si50", "bonds_angstrom": {"C40": 1.84, "C39": 1.852, "C52": 1.853}, "bond_angles_degrees": [112.7, 113.1, 113.8], "iao_charge": 0.91, "iao_charge_in_the_clean_stack": 1.07}, {"atom": "Si86", "bonds_angstrom": {"C104": 1.831, "C72": 1.838, "C88": 1.844}, "bond_angles_degrees": [113.6, 113.8, 113.9], "iao_charge": 0.95, "iao_charge_in_the_clean_stack": 1.07}, {"atom": "Si69", "bonds_angstrom": {"C83": 1.843, "C48": 1.85, "C84": 1.857}, "bond_angles_degrees": [112.4, 113.1, 113.6], "iao_charge": 0.91, "iao_charge_in_the_clean_stack": 1.05}], "distances_across_the_defect_angstrom": {"Si85–Si50": 3.24, "Si85–Si69": 3.25, "Si50–Si69": 3.26, "Si85–Si86": 3.29, "Si86–Si69": 3.32, "Si50–Si86": 3.33}, "largest_move_of_a_host_atom_angstrom": {"within 5 Å": 0.16, "beyond": 0.03}, "localised_orbitals": [{"eV": 1.82, "spin": "both", "filling": 0.0, "share_on_the_near_atoms": 0.69, "largest_shares": {"Si69": 0.26, "Si86": 0.09, "Si85": 0.06, "C48": 0.04}}, {"eV": 2.03, "spin": "both", "filling": 0.0, "share_on_the_near_atoms": 0.74, "largest_shares": {"Si86": 0.23, "Si50": 0.16, "Si85": 0.07, "C104": 0.04}}, {"eV": 2.24, "spin": "both", "filling": 0.0, "share_on_the_near_atoms": 0.74, "largest_shares": {"Si85": 0.24, "Si50": 0.18, "Si86": 0.05, "C102": 0.05}}], "included_correction_for_periodic_images_eV": 0.33, "near_atoms_angstrom": {"Si85": [-1.62, 0.66, 0.93], "Si50": [-0.02, 0.65, -1.89], "Si69": [-0.01, -2.01, -0.01], "Si86": [1.66, 0.67, 0.98], "C52": [0.0, 2.49, -1.72], "C40": [1.54, -0.02, -2.61], "C102": [-1.5, -0.01, 2.64], "C68": [-3.06, 0.0, -0.03], "C87": [-1.52, 2.51, 0.88], "C84": [1.53, -2.5, 0.89], "C72": [3.07, -0.01, 0.02], "C88": [1.53, 2.51, 0.91], "C83": [-1.55, -2.51, 0.88], "C48": [-0.03, -2.51, -1.79], "C104": [1.53, -0.01, 2.68], "C39": [-1.53, -0.01, -2.72], "Si63": [1.55, 3.14, -0.86]}}, "change of HSE06's formation energy in a cell of twice the area, eV": 0.02}, {"charge": "+1", "formation_energy_eV": {"HSE06": 3.2, "HISS": 3.33, "r²SCAN": 3.53}, "in_HSE06": {"net_spin_moment_mu_B": 1, "atoms": [{"atom": "Si85", "bonds_angstrom": {"C102": 1.85, "C87": 1.856, "C68": 1.899}, "bond_angles_degrees": [109.9, 110.0, 112.7], "iao_charge": 0.86, "iao_charge_in_the_clean_stack": 1.07}, {"atom": "Si50", "bonds_angstrom": {"C40": 1.856, "C39": 1.867, "C52": 1.9}, "bond_angles_degrees": [109.3, 110.4, 111.4], "iao_charge": 0.86, "iao_charge_in_the_clean_stack": 1.07}, {"atom": "Si86", "bonds_angstrom": {"C104": 1.85, "C88": 1.852, "C72": 1.894}, "bond_angles_degrees": [109.5, 110.8, 113.9], "iao_charge": 0.81, "iao_charge_in_the_clean_stack": 1.07}, {"atom": "Si69", "bonds_angstrom": {"C48": 1.857, "C83": 1.875, "C84": 1.9}, "bond_angles_degrees": [108.1, 112.1, 112.5], "iao_charge": 0.77, "iao_charge_in_the_clean_stack": 1.05}], "distances_across_the_defect_angstrom": {"Si50–Si69": 3.01, "Si85–Si86": 3.07, "Si85–Si50": 3.12, "Si85–Si69": 3.19, "Si50–Si86": 3.22, "Si86–Si69": 3.28}, "largest_move_of_a_host_atom_angstrom": {"within 5 Å": 0.13, "beyond": 0.05}, "hirshfeld_spins": {"Si86": 0.2, "Si69": 0.2, "Si85": 0.09, "Si50": 0.07}, "hyperfine_couplings_MHz": [{"atom": "Si69", "isotope": "Si-29", "isotropic": -200.9, "principal_values": [-256.9, -173.8, -172.1]}, {"atom": "Si86", "isotope": "Si-29", "isotropic": -175.4, "principal_values": [-232.5, -147.9, -145.8]}, {"atom": "Si50", "isotope": "Si-29", "isotropic": -53.8, "principal_values": [-63.9, -49.1, -48.5]}, {"atom": "Si85", "isotope": "Si-29", "isotropic": -42.7, "principal_values": [-61.0, -34.2, -33.0]}], "localised_orbitals": [{"eV": 1.08, "spin": "up", "filling": 1.0, "share_on_the_near_atoms": 0.78, "largest_shares": {"Si86": 0.17, "Si69": 0.17, "Si85": 0.09, "Si50": 0.07}}, {"eV": 2.27, "spin": "down", "filling": 0.0, "share_on_the_near_atoms": 0.72, "largest_shares": {"Si69": 0.17, "Si86": 0.14, "Si85": 0.11, "Si50": 0.07}}, {"eV": 2.41, "spin": "up", "filling": 0.0, "share_on_the_near_atoms": 0.72, "largest_shares": {"Si50": 0.17, "Si69": 0.12, "Si85": 0.1, "Si86": 0.1}}, {"eV": 2.59, "spin": "up", "filling": 0.0, "share_on_the_near_atoms": 0.73, "largest_shares": {"Si85": 0.18, "Si50": 0.14, "Si86": 0.11, "Si69": 0.06}}], "included_correction_for_periodic_images_eV": 0.09, "near_atoms_angstrom": {"Si50": [-0.03, 0.54, -1.8], "Si85": [-1.51, 0.68, 0.94], "Si69": [-0.03, -1.94, -0.1], "Si86": [1.55, 0.71, 1.0], "C52": [0.0, 2.43, -1.69], "C68": [-3.01, 0.01, -0.02], "C40": [1.54, -0.05, -2.61], "C72": [3.03, 0.01, 0.04], "C84": [1.51, -2.48, 0.87], "C102": [-1.5, 0.0, 2.66], "C83": [-1.54, -2.51, 0.86], "C87": [-1.52, 2.54, 0.9], "C104": [1.54, 0.01, 2.71], "C39": [-1.54, -0.04, -2.74], "C88": [1.55, 2.56, 0.94], "C48": [-0.03, -2.58, -1.84], "Si63": [1.54, 3.13, -0.84]}}, "change of HSE06's formation energy in a cell of twice the area, eV": 0.01}, {"charge": "0", "formation_energy_eV": {"HSE06": 4.88, "HISS": 5.41, "r²SCAN": 4.93}, "in_HSE06": {"net_spin_moment_mu_B": 0, "atoms": [{"atom": "Si85", "bonds_angstrom": {"C102": 1.861, "C87": 1.868, "C68": 1.994}, "bond_angles_degrees": [104.6, 105.3, 113.1], "iao_charge": 0.75, "iao_charge_in_the_clean_stack": 1.07}, {"atom": "Si50", "bonds_angstrom": {"C40": 1.869, "C39": 1.881, "C52": 1.985}, "bond_angles_degrees": [105.0, 105.8, 111.1], "iao_charge": 0.77, "iao_charge_in_the_clean_stack": 1.07}, {"atom": "Si86", "bonds_angstrom": {"C104": 1.863, "C88": 1.868, "C72": 1.982}, "bond_angles_degrees": [105.1, 105.4, 113.3], "iao_charge": 0.73, "iao_charge_in_the_clean_stack": 1.07}, {"atom": "Si69", "bonds_angstrom": {"C48": 1.861, "C83": 1.921, "C84": 1.947}, "bond_angles_degrees": [102.1, 110.6, 111.0], "iao_charge": 0.71, "iao_charge_in_the_clean_stack": 1.05}], "distances_across_the_defect_angstrom": {"Si50–Si69": 2.7, "Si85–Si86": 2.75, "Si85–Si50": 3.07, "Si85–Si69": 3.12, "Si50–Si86": 3.14, "Si86–Si69": 3.18}, "largest_move_of_a_host_atom_angstrom": {"within 5 Å": 0.26, "beyond": 0.12}, "localised_orbitals": [{"eV": 1.08, "spin": "both", "filling": 1.0, "share_on_the_near_atoms": 0.79, "largest_shares": {"Si86": 0.14, "Si69": 0.13, "Si85": 0.12, "Si50": 0.11}}, {"eV": 3.19, "spin": "both", "filling": 0.0, "share_on_the_near_atoms": 0.65, "largest_shares": {"Si50": 0.15, "Si69": 0.12, "Si85": 0.08, "Si86": 0.06}}, {"eV": 3.29, "spin": "both", "filling": 0.0, "share_on_the_near_atoms": 0.67, "largest_shares": {"Si85": 0.14, "Si86": 0.14, "Si50": 0.09, "Si69": 0.06}}], "included_correction_for_periodic_images_eV": 0.0, "near_atoms_angstrom": {"Si50": [-0.02, 0.37, -1.75], "Si85": [-1.36, 0.71, 0.99], "Si69": [-0.03, -1.84, -0.2], "Si86": [1.39, 0.72, 1.03], "C52": [0.0, 2.35, -1.66], "C68": [-2.95, 0.03, 0.0], "C72": [2.97, 0.02, 0.05], "C84": [1.49, -2.46, 0.85], "C83": [-1.51, -2.47, 0.84], "C40": [1.55, -0.09, -2.65], "C102": [-1.51, 0.02, 2.71], "C87": [-1.53, 2.57, 0.93], "C104": [1.54, 0.03, 2.75], "C88": [1.55, 2.58, 0.96], "C39": [-1.54, -0.08, -2.77], "C48": [-0.03, -2.63, -1.89], "Si63": [1.53, 3.1, -0.83]}}, "change of HSE06's formation energy in a cell of twice the area, eV": -0.01, "higher_forms_without_the_electronic_search": {"r²SCAN": [{"eV_higher": 0.22, "net_spin_moment_mu_B": 0}]}}, {"charge": "−1", "formation_energy_eV": {"HSE06": 7.52, "HISS": 8.41, "r²SCAN": 7.14}, "in_HSE06": {"net_spin_moment_mu_B": 1, "atoms": [{"atom": "Si85", "bonds_angstrom": {"C87": 1.916, "C68": 1.92, "C102": 2.021, "Si50": 2.506}, "bond_angles_degrees": [96.6, 98.1, 100.3, 100.8, 108.4, 149.1], "iao_charge": 0.74, "iao_charge_in_the_clean_stack": 1.07}, {"atom": "Si50", "bonds_angstrom": {"C52": 1.895, "C39": 1.904, "C40": 1.983, "Si85": 2.506}, "bond_angles_degrees": [97.0, 101.4, 102.1, 102.6, 113.2, 140.2], "iao_charge": 0.72, "iao_charge_in_the_clean_stack": 1.07}, {"atom": "Si86", "bonds_angstrom": {"C104": 1.883, "C72": 1.9, "C88": 1.937}, "bond_angles_degrees": [106.5, 107.7, 108.5], "iao_charge": 0.62, "iao_charge_in_the_clean_stack": 1.07}, {"atom": "Si69", "bonds_angstrom": {"C84": 1.904, "C83": 1.906, "C48": 1.93}, "bond_angles_degrees": [104.4, 109.8, 110.0], "iao_charge": 0.56, "iao_charge_in_the_clean_stack": 1.05}], "distances_across_the_defect_angstrom": {"Si85–Si50": 2.51, "Si85–Si86": 2.91, "Si85–Si69": 2.93, "Si86–Si69": 2.98, "Si50–Si69": 3.06, "Si50–Si86": 3.09}, "new_bonds_angstrom": {"Si50–Si85": 2.51}, "largest_move_of_a_host_atom_angstrom": {"within 5 Å": 0.32, "beyond": 0.11}, "hirshfeld_spins": {"Si86": 0.21, "Si69": 0.19, "Si85": 0.09, "Si50": 0.06}, "hyperfine_couplings_MHz": [{"atom": "Si86", "isotope": "Si-29", "isotropic": -313.7, "principal_values": [-375.2, -285.1, -280.7]}, {"atom": "Si69", "isotope": "Si-29", "isotropic": -281.6, "principal_values": [-336.1, -254.7, -253.8]}, {"atom": "C88", "isotope": "C-13", "isotropic": 44.3, "principal_values": [38.9, 39.3, 54.6]}, {"atom": "C48", "isotope": "C-13", "isotropic": 17.4, "principal_values": [13.9, 14.1, 24.1]}], "localised_orbitals": [{"eV": 1.75, "spin": "up", "filling": 1.0, "share_on_the_near_atoms": 0.8, "largest_shares": {"Si50": 0.14, "Si86": 0.13, "Si69": 0.12, "Si85": 0.11}}, {"eV": 1.95, "spin": "down", "filling": 1.0, "share_on_the_near_atoms": 0.79, "largest_shares": {"Si69": 0.15, "Si50": 0.13, "Si86": 0.12, "Si85": 0.1}}, {"eV": 2.22, "spin": "up", "filling": 1.0, "share_on_the_near_atoms": 0.77, "largest_shares": {"Si69": 0.2, "Si86": 0.18, "Si85": 0.08, "C88": 0.06}}, {"eV": 3.38, "spin": "down", "filling": 0.0, "share_on_the_near_atoms": 0.67, "largest_shares": {"Si86": 0.18, "Si69": 0.14, "Si85": 0.07, "C88": 0.05}}, {"eV": 3.96, "spin": "up", "filling": 0.0, "share_on_the_near_atoms": 0.52, "largest_shares": {"Si85": 0.12, "Si50": 0.09, "Si86": 0.07, "C102": 0.05}}], "included_correction_for_periodic_images_eV": 0.08, "near_atoms_angstrom": {"Si85": [-1.39, 0.64, 0.6], "Si50": [-0.23, 0.68, -1.62], "Si86": [1.5, 0.56, 0.94], "Si69": [0.03, -1.87, 0.05], "C40": [1.42, 0.01, -2.49], "C102": [-1.44, 0.0, 2.52], "C48": [-0.05, -2.52, -1.76], "C87": [-1.53, 2.53, 0.87], "C68": [-3.08, -0.01, -0.04], "C72": [3.08, -0.02, 0.05], "C88": [1.55, 2.5, 0.92], "C52": [-0.03, 2.56, -1.74], "C83": [-1.55, -2.55, 0.87], "C84": [1.57, -2.57, 0.93], "C104": [1.59, -0.03, 2.72], "C39": [-1.59, 0.0, -2.77], "Si63": [1.51, 3.14, -0.84]}}, "change of HSE06's formation energy in a cell of twice the area, eV": 0.0, "higher_forms_without_the_electronic_search": {"r²SCAN": [{"eV_higher": 0.04, "net_spin_moment_mu_B": 1, "new_bonds_angstrom": {"Si85–Si86": 2.57}}, {"eV_higher": 0.11, "net_spin_moment_mu_B": 1, "new_bonds_angstrom": {"Si50–Si69": 2.57}}]}}, {"charge": "−2", "formation_energy_eV": {"HSE06": 10.29, "HISS": 11.62, "r²SCAN": 9.5}, "in_HSE06": {"net_spin_moment_mu_B": 0, "atoms": [{"atom": "Si85", "bonds_angstrom": {"C87": 2.095, "C102": 2.125, "C68": 2.151, "Si50": 2.422, "Si86": 2.484, "Si69": 2.523}, "iao_charge": 0.54, "iao_charge_in_the_clean_stack": 1.07}, {"atom": "Si50", "bonds_angstrom": {"C52": 1.896, "C39": 1.913, "C40": 1.956, "Si85": 2.422}, "bond_angles_degrees": [99.8, 103.4, 104.6, 104.8, 113.8, 130.7], "iao_charge": 0.64, "iao_charge_in_the_clean_stack": 1.07}, {"atom": "Si86", "bonds_angstrom": {"C88": 1.898, "C104": 1.9, "C72": 1.955, "Si85": 2.484}, "bond_angles_degrees": [100.3, 102.2, 103.9, 105.3, 112.5, 132.5], "iao_charge": 0.61, "iao_charge_in_the_clean_stack": 1.07}, {"atom": "Si69", "bonds_angstrom": {"C83": 1.873, "C48": 1.943, "C84": 1.951, "Si85": 2.523}, "bond_angles_degrees": [90.6, 105.8, 108.0, 109.5, 120.1, 120.9], "iao_charge": 0.55, "iao_charge_in_the_clean_stack": 1.05}], "distances_across_the_defect_angstrom": {"Si85–Si50": 2.42, "Si85–Si86": 2.48, "Si85–Si69": 2.52, "Si50–Si69": 3.11, "Si86–Si69": 3.13, "Si50–Si86": 3.14}, "new_bonds_angstrom": {"Si50–Si85": 2.42, "Si69–Si85": 2.52, "Si85–Si86": 2.48}, "largest_move_of_a_host_atom_angstrom": {"within 5 Å": 0.64, "beyond": 0.08}, "localised_orbitals": [{"eV": 2.26, "spin": "both", "filling": 1.0, "share_on_the_near_atoms": 0.8, "largest_shares": {"Si86": 0.17, "Si50": 0.14, "Si85": 0.13, "C68": 0.09}}, {"eV": 2.3, "spin": "both", "filling": 1.0, "share_on_the_near_atoms": 0.77, "largest_shares": {"Si69": 0.22, "Si85": 0.12, "Si50": 0.08, "C87": 0.08}}, {"eV": 4.76, "spin": "both", "filling": 0.0, "share_on_the_near_atoms": 0.37, "largest_shares": {"Si85": 0.07, "Si50": 0.06, "Si69": 0.04, "Si86": 0.04}}], "included_correction_for_periodic_images_eV": 0.31, "near_atoms_angstrom": {"Si85": [-1.01, 0.44, 0.57], "Si50": [-0.18, 0.69, -1.7], "Si86": [1.43, 0.69, 0.99], "Si69": [-0.13, -1.87, 0.07], "C40": [1.44, 0.01, -2.55], "C102": [-1.44, -0.05, 2.59], "C87": [-1.47, 2.47, 0.86], "C72": [3.01, 0.01, 0.06], "C68": [-3.01, -0.04, -0.05], "C48": [-0.07, -2.52, -1.76], "C84": [1.51, -2.52, 0.91], "C52": [-0.01, 2.58, -1.77], "C88": [1.59, 2.58, 0.94], "C104": [1.6, -0.01, 2.75], "C39": [-1.58, 0.0, -2.8], "C83": [-1.62, -2.63, 0.91], "Si63": [1.52, 3.16, -0.84]}}, "change of HSE06's formation energy in a cell of twice the area, eV": 0.01, "higher_forms_without_the_electronic_search": {"r²SCAN": [{"eV_higher": 0.1, "net_spin_moment_mu_B": 0, "new_bonds_angstrom": {"Si50–Si69": 2.49, "Si50–Si85": 2.41, "Si50–Si86": 2.44}}, {"eV_higher": 0.33, "net_spin_moment_mu_B": 0, "new_bonds_angstrom": {"Si50–Si86": 2.45, "Si69–Si86": 2.5, "Si85–Si86": 2.42}}]}}], "to_add_to_HSE06's_formation_energies_eV": {"with C from 4H-SiC that is in equilibrium with the element Si": -0.55}, "HSE06's levels beyond that range, without the electronic search, eV": {"−2/−3": 4.31}, "charges_tried_and_not_held": {"r²SCAN": {"+4": "a hole lay in the stack's own filled states, wholly or in part", "+3": "a hole lay in the stack's own filled states, wholly or in part"}}, "agreement_of_the_functionals": {"formation_energies_of_one_sign": "5 of 5"}, "run_times": ["r²SCAN relaxation in our DFT code (265 atoms): 40 s on 16 vCPUs (AMD EPYC).", "search of the defect's forms with the learned potential PET-MAD, 2 runs (264 atoms): 572 to 736 s each on 16 vCPUs (AMD EPYC).", "r²SCAN single point with a search for lower states in our DFT code (265 atoms): 95 s on 16 vCPUs (AMD EPYC).", "r²SCAN rough single points on the proposed forms in our DFT code, 4 runs (264 atoms): 92 to 106 s each on 16 vCPUs (Intel Xeon 6975P-C).", "r²SCAN relaxation in our DFT code, 57 runs (264 atoms): 10 to 24 s each on one H100.", "relaxations with a learned potential, and not DFT, 10 runs (264 atoms): 7 to 15 s each on one shared H100.", "r²SCAN single point with a search for lower states in our DFT code, 5 runs (264 atoms): 10 to 14 s each on one H100.", "HSE06 relaxation in our DFT code (265 atoms): 244 s on 16 vCPUs (AMD EPYC).", "HSE06 single point with a search for lower states in our DFT code (265 atoms): 29 s on one H200.", "HSE06 relaxation in our DFT code, 12 runs (264 to 530 atoms): 13 to 52 s each on one H100.", "HSE06 single point with a search for lower states in our DFT code, 13 runs (264 atoms): 29 to 113 s each on one H100.", "HISS single point with a search for lower states in our DFT code, 6 runs (264 to 265 atoms): 43 to 60 s each on one H100.", "TASK single point with a search for lower states in our DFT code, 5 runs (264 atoms): 10 to 14 s each on one H100.", "TASK single point with a search for lower states in our DFT code (265 atoms): 78 s on 16 vCPUs (AMD EPYC)."]}